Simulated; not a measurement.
{"formula": "NaReO2F4", "space_group": "P-42_1m", "property": "spin–orbit splittings at the band edges", "method": {"name": "r²SCAN with spin–orbit coupling", "program": "dft", "known_error": "In our tests on 11 semiconductors with no atom heavier than tellurium, r²SCAN's split-off energies were typically 5% under the measured ones (in Carrier and Wei, arXiv:cond-mat/0403409), while its gaps are usually too narrow, and its spin splittings have had only one test against measurement (Sakano et al., arXiv:1205.3005)."}, "notes": ["The bands, and so the gap, were made self-consistent with spin–orbit coupling, with no atom moved.", "Coordinates of k are in the reciprocal axes of the conventional cell.", "The remaining notes are on the crystal's structure and ground state.", "The gap of a halide in r²SCAN+rVV10 is typically 25 to 35% too narrow, by our tests.", "With spin–orbit coupling a gap in r²SCAN+rVV10 is usually too narrow, so it needn't be nearer the real one than the gap without."], "values": {"r²SCAN_gap_without_the_coupling_eV": 3.79, "r²SCAN_gap_with_the_coupling_eV": 3.68, "valence_top_at": "A", "conduction_bottom_at": "near k = (0.33, 0.33, 0.5)", "valence_spin_splitting_meV": 0, "conduction_spin_splitting_meV": 61}, "structure": {"cell": {"a": 4.929, "c": 9.079}, "sites": [["Na", "2c", 0, 0.5, 0.0908], ["Re", "2c", 0, 0.5, 0.706], ["O", "4e", 0.1894, 0.6894, 0.5911], ["F", "4e", 0.178, 0.678, 0.8816], ["F", "4e", 0.2354, 0.7354, 0.2587]], "relaxed_in": "r²SCAN+rVV10", "starting_structure": "a calculated one, made by putting other elements into a structure from the Materials Project or the Crystallography Open Database and relaxing it with the learned potential PET-OMat"}, "ground_state": {"method": "r²SCAN+rVV10", "program": "dft", "energy_above_hull_meV_per_atom": 0, "magnetic_order": "none"}, "notes_on_the_results": {"notes": ["Without the coupling, neither edge is a threefold level that lies clear of the other bands, so no split-off energy is given.", "Spins at the valence edge: the band's two branches lie within 1 meV of each other. At A the level is fourfold, or nearly, so no one linear coefficient describes it.", "Spins at the conduction edge: the band's two branches lie 61 meV apart. The edge is a valley away from the k-points at which time reversal makes them meet, so it has no linear coefficient."]}, "run_times": {"this_property": ["r²SCAN single point, 2 runs (16 atoms): 11 s (75 k-points) and 19 s (192 k-points) on 4 vCPUs (AMD EPYC).", "r²SCAN single point with band energies, 2 runs (16 atoms, 75 k-points): 16 s (bands at 12 k-points) and 27 s (bands at 46 k-points) on 4 vCPUs (Intel Xeon).", "r²SCAN+SOC single point with band energies (16 atoms, 75 k-points, with a search for the band edges over many further k-points): 29 s on 16 vCPUs (AMD EPYC).", "Together these used 13 vCPU-minutes."]}}